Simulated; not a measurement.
{"formula": "ZrO(SO4)", "space_group": "C2/c", "property": "relaxed structure and formation energy", "method": {"name": "r²SCAN", "program": "dft", "known_error": "On oxides and halides in our tests, it missed measured formation enthalpies by 0.07 eV per atom and volumes by 1% on average. Its competing phases and elements may have used any of our builds. Put on one zero, their energies agreed within 0.13 meV per atom in nine of ten, but about one magnetic run in fifty ended in another state."}, "notes": ["A learned potential took the relaxation's first steps, and DFT finished it. No distortion of lower symmetry was looked for, except any that an order of spins or orbitals brings, so the crystal may be unstable against one.", "The hull is built from a list of measured and predicted phases of these elements, in the same method. Most of those were relaxed by a learned potential and then loosely by DFT, which in a few left the potential's cell as it was.", "In our tests the cohesive energies of 22 transition metals missed by 0.4 eV per atom on average, and a compound carries its elements' errors in proportion.", "A label such as Zr1 counts that element's sites, in the structure's order.", "The gap in r²SCAN is typically 20 to 30% too narrow, by our tests."], "caution": "Some of these results are doubtful; see the notes after them.", "structure": {"cell": {"a": 5.377, "b": 14.482, "c": 9.941, "beta": 91.56}, "sites": [["Zr", "4c", 0.25, 0.25, 0], ["Zr", "4e", 0, 0.0835, 0.25], ["S", "8f", 0.2475, 0.392, 0.4292], ["O", "8f", 0.0009, 0.3497, 0.0845], ["O", "8f", 0.0637, 0.1815, 0.5899], ["O", "8f", 0.2114, 0.1686, 0.1597], ["O", "8f", 0.2209, 0.0672, 0.4347], ["O", "8f", 0.2268, 0.0372, 0.6733]], "relaxed_in": "r²SCAN", "before_relaxation": {"source": "a calculated one from the Open Quantum Materials Database", "space_group": "C2/c", "cell": {"a": 5.241, "b": 14.377, "c": 9.787, "beta": 93.59}, "sites": [["Zr", "4c", 0.25, 0.25, 0], ["Zr", "4e", 0, 0.0832, 0.25], ["S", "8f", 0.2333, 0.394, 0.4228], ["O", "8f", 0.0256, 0.354, 0.094], ["O", "8f", 0.0803, 0.183, 0.5926], ["O", "8f", 0.2253, 0.169, 0.1648], ["O", "8f", 0.23, 0.0635, 0.4391], ["O", "8f", 0.2374, 0.036, 0.6821]]}}, "values": {"formation_energy_eV_per_atom": -2.393, "energy_above_hull_meV_per_atom": 15, "cohesive_energy_eV_per_atom": 5.66, "band_gap_eV": 4.69, "gap_is_direct": false, "least_direct_gap_eV": 4.72, "density_g_per_cm3": 3.49, "volume_Å3_per_atom": 13.82, "magnetic_order": "none", "dimensions_of_bonding": 3, "is_polar": false, "nearest_neighbours_Å": {"S–O": 1.45, "Zr–O": 1.92}, "neighbours": {"Zr1": "6 O (2 at 1.99, 2 at 2.13 and 2 at 2.15 Å) [ZrO₆ octahedron]", "Zr2": "6 O (2 at 1.92, 2 at 2.17 and 2 at 2.27 Å, the nearest two 100° apart) [ZrO₆ octahedron, uneven bonds, angles 80 to 100°]", "S": "4 O at 1.45 to 1.49 Å", "O1, O2, O4 and O5": "1 S at 1.45 to 1.49 Å and 1 Zr at 2.13 to 2.27 Å (S–O–Zr 141 to 147°)", "O3": "2 Zr at 1.92 and 1.99 Å (146° apart)"}, "shortest_distances_of_other_pairs_Å": {"Zr–Zr": 3.74}, "lowest_mixture_of_other_formulas": [{"formula": "Zr(SO4)2", "space_group": "Pnma", "share_of_atoms": 0.786, "formation_energy_eV_per_atom": -2.044, "structure_is_from": "the Materials Project"}, {"formula": "ZrO2", "space_group": "P2_1/c", "share_of_atoms": 0.214, "formation_energy_eV_per_atom": -3.742, "structure_is_from": "the Materials Project"}], "energy_above_that_mixture_meV_per_atom": 15}, "notes_on_the_results": {"notes": ["Through its 6 O, each Zr shares corners with 2 Zr (Zr–O–Zr 146°) and 4 S. Through its 4 O, S shares corners with 4 Zr.", "The formation energy is relative to ω-Zr (lower in r²SCAN than its usual form), orthorhombic S₈ and O₂ molecules.", "Another structure of this formula, one built by analogy with a form of TiSO₅, in space group Pnma, lies 10 meV per atom below the crystal. That structure has a formation energy of −2.404 eV per atom and 16.2 Å³ per atom, and is listed with 28 atoms in its primitive cell. On its own mesh of k-points, that structure's gap is 4.3 eV in r²SCAN.", "The relaxed crystal is itself among the listed phases, one built by analogy with a form of TiSO₅.", "No moments survive from a start with parallel spins.", "The band gap is indirect, from the zone-boundary point k = (0, 1, 0) to Γ. The least direct gap lies at the zone-boundary point k = (0, 1, 0). Here k is in the reciprocal axes of the conventional cell."]}, "run_times": {"relaxation_and_ground_state": ["The learned potential PET-MAD, first guess at the structure, which DFT may not use (28 atoms): 16 s on 4 vCPUs (AMD EPYC).", "r²SCAN single point, 2 runs (28 atoms): 11 s (30 k-points, spin-polarised) and 12 s (108 k-points) on 16 vCPUs (AMD EPYC).", "r²SCAN relaxation (28 atoms, 30 k-points, 6 steps): 14 s on 16 vCPUs (AMD EPYC).", "r²SCAN single point with band energies, 2 runs (28 atoms, 30 k-points): 8 s (bands at 10 k-points) and 13 s (bands at 67 k-points) on 16 vCPUs (AMD EPYC).", "Together these used 17 vCPU-minutes."]}}